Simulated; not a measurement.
{"fragment": "SiH2I2", "formula": "SiH2I2", "face": "TaSi₂(10-12)", "about": "Part of a network of reactions for the thermal atomic layer deposition of TaSi2 on itself. The slab was cut from the crystal at rev-vdW-DF2's lattice (a = 4.800, c = 6.586 Å), and is 7.6 Å thick, with its lowest 52% of atoms held and Si outermost. In rev-vdW-DF2 it had the lowest surface energy of 24 endings of 6 low-index faces that aren't polar, each in its smallest cell, at chemical potentials midway between those of the film's equilibria with its two neighbouring solids. In rev-vdW-DF2's tests of this slab with Cl, CO and an adatom, a finer k-mesh than the energies' moved an energy of adsorption by up to 0.009 eV (0.6%), a wider cell (where the site was the same) by 0.01 eV (0.7%), and more held layers by 0.06 eV (3.8%), where the percentages are of those energies' mean size.", "method": "Plane-wave PAW DFT. rev-vdW-DF2 made the structures and vibrations, from starts that learned potentials proposed, and r²SCAN+rVV10, optB88-vdW and RPBE are single points on those structures. optB88-vdW is close kin to rev-vdW-DF2, so their agreement shows little, and RPBE has no dispersion, so it binds large fragments too weakly. A star marks what is adsorbed. Each fragment is alone in its cell on a clean face, where a film that grows is crowded and rough. Energies are electronic, with no zero-point energy unless they say so. The slab is Ta27Si60, with its lowest 45 atoms held, in a cell of 1.53 nm² by 25 Å, with a dipole correction. Its k-mesh is 2×2 shifted for structures and 3×3 shifted for energies, which are extrapolated from a Gaussian smearing of 0.2 eV. Each energy had a search for lower electronic states. rev-vdW-DF2's also tested for a magnet, and the other methods have spin only where it found one. Free molecules and solids were relaxed in rev-vdW-DF2 too, in cells and meshes of their own, and each method has one cutoff for them and the slab. Atoms count as bonded within 1.22 times the sum of their covalent radii plus 0.1 Å, and hollows of different stacking aren't told apart. Wavenumbers are with the slab held still, so by the reduced mass the stretch of a bond to one of its atoms is too low, by up to about half where that atom is much the lighter.", "search": "The learned potential PET-MAD relaxed 112 starts, which were made by bringing the free molecule down onto the face, and as that could put its centre on the slab, 48 more that were docked. It then tried 64 changes to the lowest. Another learned potential relaxed 144 more starts. DFT relaxed 5 of the proposed structures.", "known_errors": ["Against 9 binding energies of H, O and small molecules on Ru, Rh and Ir, derived from measurements, the mean absolute error was 0.33 eV (29% of the mean size) in rev-vdW-DF2, 0.49 (43%) in r²SCAN+rVV10, 0.33 (29%) in optB88-vdW and 0.29 (25%) in RPBE. In rev-vdW-DF2, all of them were too strong. RPBE's error is mostly that of NH₃ and two alkanes, which it binds too weakly or not at all. In rev-vdW-DF2, 7 differences between them of over 0.2 eV (0.61 on average) were 25% off, and 100% had the right sign. So rev-vdW-DF2 missed our pass mark (0.2 eV and 25%, with differences under 50% off and 85% right in sign). Trends between faces are barely tested. No measured case had a halogen, a precursor or a large ligand, or was on Mo or a compound.", "A random 75 early fragments were searched again, about three times as hard and from another seed. In rev-vdW-DF2 that found a state over 0.1 eV lower (3% of a mean formation energy) in 6 of them, by at most 0.8 eV. The larger ones among them had had about 50 to 65 starts on PET-MAD, where later ones have 112."], "first_starts_that_became_something_else_on_PET-MAD": {"SiHI* + H* + I*": 18, "SiH2I* + I*": 4, "SiHI2* + H*": 3, "SiH* + H* + 2 I*": 1}, "adsorption_energy_eV": {"reaction": "SiH2I2(g) → SiH2I2*", "rev-vdW-DF2": -1.16, "r²SCAN+rVV10": -1.15, "optB88-vdW": -1.14, "RPBE": 0.06, "range": "1.22 eV, 139% of their mean size (0.02 eV without RPBE)", "signs": "differ, but only by RPBE's"}, "formation_energy_eV": {"reaction": "2 HI(g) + SiH4(g) → SiH2I2* + 2 H2(g)", "rev-vdW-DF2": -2.5, "r²SCAN+rVV10": -2.56, "optB88-vdW": -2.51, "RPBE": -1.17, "range": "1.39 eV, 64% of their mean size (0.06 eV without RPBE)", "signs": "agree"}, "desorption": {"about": "Whole, by detailed balance with an ideal gas, assuming that every collision sticks with no barrier, on 15 sites a nm². It may react sooner. The adsorbate's atoms vibrate harmonically on a rigid slab, with imaginary modes and those under 50 cm⁻¹ raised to that, which understates the entropy of what is loosely bound.", "°C": [200, 300, 400], "rev-vdW-DF2_zero_point_change_on_adsorbing_eV": -0.01, "free_energy_of_adsorption_at_10_Pa_eV": {"rev-vdW-DF2": [0.13, 0.38, 0.64], "r²SCAN+rVV10": [0.14, 0.39, 0.65], "optB88-vdW": [0.15, 0.4, 0.66]}, "log10_rate_constant_per_s": {"rev-vdW-DF2": [5.0, 7.0, 8.4], "r²SCAN+rVV10": [5.1, 7.1, 8.4], "optB88-vdW": [5.2, 7.2, 8.5], "range": [0.2, 0.2, 0.1]}, "unbound_at_this_structure_or_too_weakly_bound_for_a_rate_in": ["RPBE"]}, "in_rev-vdW-DF2": {"bonded": "I to 1 Si and 1 Ta; Si to 1 Si; I to 1 Ta", "bonds_to_the_slab_Å": {"I1–Ta(s)": [2.97], "I1–Si(s)": [3.06], "Si2–Si(s)": [2.36], "I5–Ta(s)": [3.02]}, "own_bonds_Å": {"I1–Si2": 2.92, "Si2–H3": 1.49, "Si2–H4": 1.49, "Si2–I5": 2.69}, "bader_charge_e": -0.57, "bader_charges_e": {"I1": -0.41, "Si2": 1.53, "H3": -0.62, "H4": -0.63, "I5": -0.43}, "work_function_eV": {"clean": 4.94, "with_it": 4.79}, "d_band_centre_of_the_bonded_atoms_when_clean_eV": 0.62, "largest_move_of_a_slab_atom_Å": 0.16, "wavenumbers_cm-1": "18 35 50 70 91 93 107 170 274 359 647 683 820 2117 2155", "poses_and_their_eV_above_it_on_the_structures_mesh": [["I to 1 Si and 1 Ta; Si to 1 Si; I to 1 Ta", 0.0], ["Si to 1 Si and 2 Ta; H to 1 Ta (×2)", 0.03]], "structure_Å": "I1 0.00 0.00 1.70; Si2 2.86 0.19 2.22; H3 2.71 -0.62 3.47; H4 2.58 1.64 2.43; I5 5.53 0.53 2.30; Ta(s) 0.73 -0.19 -1.18; Si(s) -1.78 -1.31 -0.42; Si(s) 3.01 -0.73 0.05; Ta(s) 5.42 0.51 -0.72"}, "doubts": ["Some of these results are doubtful; see the notes after them."], "notes_on_the_results": {"doubts": ["In DFT 3 of its 5 starts didn't stay whole, and the lowest of those became SiHI* + H* + I*, so this minimum may be a high and short-lived one, whose energy is no guide to how strongly the face binds it."]}, "run_times": ["a search for a fragment's poses with the learned potential PET-MAD (92 atoms): 1,098 s on 16 vCPUs (AMD EPYC).", "relaxations with a learned potential, and not DFT (92 atoms): 6 s on one shared H100.", "rev-vdW-DF2 relaxation of a slab, 6 runs (87 to 92 atoms): 36 to 356 s each on 16 vCPUs (AMD EPYC).", "rev-vdW-DF2 single point on a slab, with a search for lower electronic states, 4 runs (87 to 92 atoms): 24 to 392 s each on 16 vCPUs (AMD EPYC).", "r²SCAN+rVV10 single point on a slab, with a search for lower electronic states, 2 runs (87 to 92 atoms): 135 to 284 s each on 16 vCPUs (AMD EPYC).", "optB88-vdW single point on a slab, with a search for lower electronic states, 2 runs (87 to 92 atoms): 43 to 84 s each on 16 vCPUs (AMD EPYC).", "RPBE single point on a slab, with a search for lower electronic states, 2 runs (87 to 92 atoms): 48 to 103 s each on 16 vCPUs (AMD EPYC).", "rev-vdW-DF2 force constants of an adsorbate by finite differences in the DFT code (92 atoms): 685 s on 16 vCPUs (AMD EPYC)."]}